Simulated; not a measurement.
{"material": "amorphous Hf₀.₇Al₀.₃O₁.₈₅ on GaAs", "family": "amorphous insulators on silicon, germanium and other cubic channels", "design": {"channel": "GaAs", "host": "Hf", "guest": "Al", "share": 0.3, "nitrogen": 0}, "what": "one periodic stack of amorphous Hf₀.₇Al₀.₃O₁.₈₅ and GaAs(001), with two interfaces", "formula": "Al14Ga48Hf33As40O99", "method": "A stack is periodic, with two abrupt interfaces on GaAs(001), and has no native oxide, interlayer, hydrogen or fixed charge. Both of the channel's faces end in Ga. The insulator has just enough extra anions to take the electrons of the faces' cut bonds. The insulator was melted and quenched between the faces by the learned potential PET-MAD, with every mass set to 25 u, under restraints that keep the channel whole, its back bonds free of anions, the anions apart and the film unpolarised. Then r²SCAN relaxed it for up to about eight steps at one k-point, with the channel's inner planes held, and lined up the two sides by the potentials at their atoms. The insulator's edges are medians over 6 cells of the glass alone, which PET-MAD quenched and r²SCAN relaxed. They are from PBE0 with 1/ε∞ of exact exchange, in one snapshot of PET-MAD's zero-point and 300 K vibrations. The channel's edges are HSE06's at r²SCAN's lattice, with the valence edge raised as spin–orbit coupling raises r²SCAN's. The code is our DFT code, but for the channel's lattice and spin–orbit shift and the glass's ε∞, which are VASP's.", "check_against_measurements": {"summary": "This method failed its check, against internal photoemission from one group on 12 channels and photoemission from seven groups on silicon. Between channels, a change in the insulator's conduction edge over the channel's valence edge was 0.68 eV off (root mean square), where 0.5 was allowed and predicting no change gives 0.70. A change of insulator was 0.69 eV off for electrons, against 0.64, and 0.87 for holes, against 0.92. Without silica, both were about twice as far off as predicting no change. Against internal photoemission, the conduction edges of insulators other than silica lay 0.5 eV too low on silicon, on average, and 0.5 eV too high on germanium. Barriers for holes were 0.7 eV too high on average, and Al₂O₃'s and HfO₂'s on silicon 0.9 to 2.3 eV too high. Nine of the alloy channels weren't compared, SiGe among them. The channel's gap, which the barrier for electrons subtracts, is unchecked, as are the density, the permittivity and the bonds.", "properties": {}}, "caveats": ["The potential feels no long-range field, and it sets where the ions near the interface end up, and so the interface's dipole. Melting eight pairs again in r²SCAN moved their mean barriers by up to 0.7 eV, and the standard errors leave that out.", "A stack has a gap if r²SCAN gives it over 0.3 eV at its one k-point. The others are averaged in, and the mean is unsound if they are the majority.", "By our own rule, a cell is partly crystallised if its cations' strongest Bragg peak is over half a perfect crystal's. Glassy ones have 0.15 to 0.4 of it, and some lie between.", "The hybrid's gaps of these glasses can miss those of real films by about 2 eV either way. Silica's is 9.9 eV against a measured 8.9 (Afanas'ev and Stesmans, 2000)."], "this_stack": {"electron_barrier_ev": 1.954, "hole_barrier_ev": 3.191, "r2scan_gap_at_one_k_point_ev": 1.595}, "mean_of_all_stacks": {"electron_barrier_ev": 2.149, "hole_barrier_ev": 2.997, "percent_with_a_gap": 100.0}, "partly_crystallised": false, "strongest_bragg_peak_of_the_cations": 0.209, "mean_atom_of_the_channel_faces": {"bonds_to_insulator_anions": 2.0, "bonds_to_insulator_cations": 0.25, "bonds_along_the_face": 0.0, "share_with_under_four_bonds": 0.062}, "largest_force_left_ev_angstrom": 0.064, "quench_ps": 14.1, "structure_from_learned_potential": {"lattice_angstrom": [[11.336, 0.0, 0.0], [0.0, 11.336, 0.0], [0.0, 0.0, 31.229]], "sites_fractional": [["Ga", 0.0206, 0.007, 0.4449], ["Ga", 0.2444, 0.2409, 0.4526], ["Ga", 0.9926, 0.4986, 0.4502], ["Ga", 0.2739, 0.7611, 0.4593], ["Ga", 0.4771, 0.9687, 0.4474], ["Ga", 0.7869, 0.2642, 0.4578], ["Ga", 0.5499, 0.5189, 0.4561], ["Ga", 0.728, 0.7485, 0.46], ["As", 0.1322, 0.3812, 0.4086], ["As", 0.3805, 0.1281, 0.4087], ["As", 0.135, 0.8616, 0.4084], ["As", 0.3847, 0.6193, 0.4142], ["As", 0.6456, 0.3738, 0.4097], ["As", 0.8722, 0.1199, 0.4084], ["As", 0.6211, 0.8631, 0.4052], ["As", 0.8717, 0.6364, 0.4111], ["Ga", 0.0015, 0.2506, 0.364], ["Ga", 0.2523, 0.0019, 0.3634], ["Ga", 0.9996, 0.7475, 0.3632], ["Ga", 0.256, 0.5056, 0.3643], ["Ga", 0.5089, 0.2547, 0.3647], ["Ga", 0.7442, 0.9967, 0.3632], ["Ga", 0.4957, 0.743, 0.3625], ["Ga", 0.7572, 0.5039, 0.3635], ["As", 0.125, 0.125, 0.3176], ["As", 0.375, 0.375, 0.3176], ["As", 0.125, 0.625, 0.3176], ["As", 0.375, 0.875, 0.3176], ["As", 0.625, 0.125, 0.3176], ["As", 0.875, 0.375, 0.3176], ["As", 0.625, 0.625, 0.3176], ["As", 0.875, 0.875, 0.3176], ["Ga", 0.0, 0.0, 0.2723], ["Ga", 0.25, 0.25, 0.2723], ["Ga", 0.0, 0.5, 0.2723], ["Ga", 0.25, 0.75, 0.2723], ["Ga", 0.5, 0.0, 0.2723], ["Ga", 0.75, 0.25, 0.2723], ["Ga", 0.5, 0.5, 0.2723], ["Ga", 0.75, 0.75, 0.2723], ["As", 0.125, 0.375, 0.2269], ["As", 0.375, 0.125, 0.2269], ["As", 0.125, 0.875, 0.2269], ["As", 0.375, 0.625, 0.2269], ["As", 0.625, 0.375, 0.2269], ["As", 0.875, 0.125, 0.2269], ["As", 0.625, 0.875, 0.2269], ["As", 0.875, 0.625, 0.2269], ["Ga", 0.0, 0.25, 0.1815], ["Ga", 0.25, 0.0, 0.1815], ["Ga", 0.0, 0.75, 0.1815], ["Ga", 0.25, 0.5, 0.1815], ["Ga", 0.5, 0.25, 0.1815], ["Ga", 0.75, 0.0, 0.1815], ["Ga", 0.5, 0.75, 0.1815], ["Ga", 0.75, 0.5, 0.1815], ["As", 0.125, 0.125, 0.1361], ["As", 0.375, 0.375, 0.1361], ["As", 0.125, 0.625, 0.1361], ["As", 0.375, 0.875, 0.1361], ["As", 0.625, 0.125, 0.1361], ["As", 0.875, 0.375, 0.1361], ["As", 0.625, 0.625, 0.1361], ["As", 0.875, 0.875, 0.1361], ["Ga", 0.9937, 0.0063, 0.0888], ["Ga", 0.2433, 0.2577, 0.0908], ["Ga", 0.9968, 0.4977, 0.087], ["Ga", 0.2439, 0.7534, 0.0896], ["Ga", 0.5018, 0.9979, 0.0944], ["Ga", 0.757, 0.2493, 0.089], ["Ga", 0.4984, 0.5016, 0.0896], ["Ga", 0.752, 0.7462, 0.0903], ["As", 0.1257, 0.3762, 0.0381], ["As", 0.3676, 0.1182, 0.0535], ["As", 0.1165, 0.8783, 0.0427], ["As", 0.3707, 0.631, 0.0428], ["As", 0.6237, 0.3732, 0.0452], ["As", 0.8913, 0.142, 0.0403], ["As", 0.6274, 0.8791, 0.0481], ["As", 0.8656, 0.6224, 0.0403], ["Ga", 0.0597, 0.2398, 0.9746], ["Ga", 0.2569, 0.9992, 0.0019], ["Ga", 0.0077, 0.7363, 0.9978], ["Ga", 0.2366, 0.523, 0.9928], ["Ga", 0.5133, 0.2152, 0.0114], ["Ga", 0.7471, 0.0173, 0.007], ["Ga", 0.4586, 0.8062, 0.0098], ["Ga", 0.7235, 0.5072, 0.9946], ["O", 0.9839, 0.7704, 0.9396], ["Al", 0.52, 0.323, 0.5361], ["Hf", 0.7737, 0.7463, 0.8165], ["Hf", 0.2932, 0.8848, 0.5489], ["O", 0.5488, 0.4894, 0.8804], ["O", 0.9995, 0.7663, 0.559], ["O", 0.4751, 0.7455, 0.9032], ["Hf", 0.9062, 0.9006, 0.543], ["Hf", 0.7943, 0.8381, 0.7017], ["O", 0.837, 0.9095, 0.7999], ["O", 0.128, 0.0805, 0.6566], ["O", 0.5654, 0.555, 0.7214], ["O", 0.2443, 0.2383, 0.5134], ["O", 0.225, 0.7309, 0.5176], ["Hf", 0.8174, 0.3268, 0.9053], ["Hf", 0.7635, 0.1615, 0.6999], ["Al", 0.5417, 0.0323, 0.5349], ["O", 0.1953, 0.7721, 0.8896], ["O", 0.621, 0.1084, 0.9846], ["Al", 0.1213, 0.1199, 0.5163], ["O", 0.2118, 0.526, 0.6943], ["O", 0.4507, 0.9421, 0.5699], ["Hf", 0.9966, 0.5002, 0.8327], ["O", 0.9274, 0.1845, 0.6742], ["O", 0.1272, 0.1251, 0.4598], ["O", 0.1787, 0.3384, 0.9462], ["Hf", 0.2168, 0.4241, 0.8879], ["O", 0.5052, 0.4054, 0.4924], ["Hf", 0.5183, 0.2662, 0.6644], ["Hf", 0.2308, 0.6926, 0.6501], ["O", 0.2456, 0.7212, 0.7728], ["Hf", 0.0117, 0.168, 0.6115], ["O", 0.5881, 0.0068, 0.4853], ["Al", 0.6678, 0.4784, 0.6888], ["O", 0.1212, 0.2825, 0.721], ["Hf", 0.1593, 0.4331, 0.6329], ["Al", 0.493, 0.9413, 0.712], ["O", 0.3137, 0.269, 0.8867], ["O", 0.8944, 0.0464, 0.5871], ["O", 0.6122, 0.818, 0.8227], ["O", 0.8375, 0.2431, 0.8409], ["O", 0.77, 0.2089, 0.5138], ["O", 0.0081, 0.4351, 0.666], ["O", 0.8017, 0.8376, 0.5013], ["Al", 0.2901, 0.2265, 0.9414], ["O", 0.4002, 0.3685, 0.57], ["O", 0.944, 0.6618, 0.8072], ["Hf", 0.7774, 0.0718, 0.8154], ["O", 0.8342, 0.5032, 0.5546], ["O", 0.6542, 0.0248, 0.5739], ["O", 0.2599, 0.5673, 0.5951], ["Hf", 0.9525, 0.3826, 0.5388], ["O", 0.9079, 0.3699, 0.4748], ["Hf", 0.0633, 0.4428, 0.729], ["Hf", 0.0625, 0.7168, 0.761], ["O", 0.4464, 0.6605, 0.7961], ["Al", 0.3326, 0.1486, 0.851], ["O", 0.0186, 0.9874, 0.5065], ["O", 0.1284, 0.6335, 0.9731], ["Hf", 0.7746, 0.3611, 0.7999], ["O", 0.1293, 0.5352, 0.7848], ["O", 0.0367, 0.9681, 0.8873], ["Al", 0.3736, 0.8165, 0.777], ["O", 0.3796, 0.1916, 0.8014], ["O", 0.1732, 0.2643, 0.6097], ["O", 0.2441, 0.8056, 0.6019], ["Al", 0.9342, 0.6053, 0.6619], ["O", 0.5972, 0.5858, 0.9713], ["O", 0.6414, 0.3264, 0.5732], ["O", 0.8066, 0.4283, 0.9541], ["O", 0.6628, 0.1528, 0.642], ["O", 0.7587, 0.2056, 0.7648], ["O", 0.5919, 0.3517, 0.7986], ["Hf", 0.4831, 0.5866, 0.9254], ["O", 0.3627, 0.4712, 0.7685], ["O", 0.0929, 0.0297, 0.7347], ["O", 0.8619, 0.7451, 0.6562], ["O", 0.0444, 0.5372, 0.5052], ["O", 0.1933, 0.1203, 0.9656], ["O", 0.3495, 0.389, 0.6502], ["Hf", 0.3157, 0.2109, 0.5728], ["O", 0.0715, 0.6274, 0.6292], ["O", 0.4285, 0.0595, 0.8829], ["O", 0.8181, 0.0091, 0.7205], ["O", 0.7829, 0.5273, 0.6544], ["Al", 0.5814, 0.6799, 0.7596], ["O", 0.8775, 0.2902, 0.5972], ["O", 0.9255, 0.4179, 0.7738], ["O", 0.6669, 0.2444, 0.9041], ["Hf", 0.4293, 0.5167, 0.6071], ["O", 0.3967, 0.6246, 0.6599], ["O", 0.3969, 0.9515, 0.6645], ["O", 0.9665, 0.0922, 0.8025], ["O", 0.8228, 0.9337, 0.9669], ["Hf", 0.7526, 0.1773, 0.5743], ["O", 0.6027, 0.0788, 0.8103], ["Hf", 0.229, 0.9645, 0.696], ["Hf", 0.3921, 0.4823, 0.7068], ["Al", 0.1029, 0.6852, 0.9194], ["Al", 0.0611, 0.1526, 0.703], ["O", 0.1885, 0.0898, 0.8516], ["Hf", 0.5077, 0.5006, 0.8203], ["Hf", 0.5658, 0.1163, 0.9222], ["O", 0.5508, 0.101, 0.7144], ["O", 0.4744, 0.1726, 0.5378], ["Hf", 0.5102, 0.8829, 0.8671], ["O", 0.0268, 0.211, 0.5461], ["O", 0.1773, 0.8021, 0.6957], ["O", 0.3728, 0.9061, 0.978], ["O", 0.6296, 0.9627, 0.9048], ["O", 0.4521, 0.3116, 0.7193], ["O", 0.5734, 0.5793, 0.5799], ["O", 0.0844, 0.5577, 0.8864], ["Hf", 0.7095, 0.4838, 0.5949], ["O", 0.3464, 0.9545, 0.7438], ["O", 0.9879, 0.609, 0.7162], ["Hf", 0.1808, 0.9046, 0.8516], ["O", 0.3549, 0.8843, 0.8286], ["O", 0.3209, 0.5157, 0.9396], ["O", 0.0846, 0.3468, 0.8527], ["O", 0.4993, 0.8062, 0.7407], ["O", 0.0841, 0.8686, 0.8009], ["O", 0.6352, 0.634, 0.4805], ["O", 0.9555, 0.8362, 0.7344], ["O", 0.4318, 0.1554, 0.6237], ["Hf", 0.108, 0.631, 0.5559], ["Hf", 0.0098, 0.1362, 0.8628], ["O", 0.6621, 0.5834, 0.802], ["O", 0.9623, 0.2269, 0.9238], ["O", 0.5654, 0.4374, 0.6461], ["O", 0.3211, 0.5176, 0.847], ["O", 0.686, 0.3282, 0.7001], ["O", 0.8357, 0.4541, 0.8557], ["O", 0.8063, 0.7673, 0.8771], ["Hf", 0.5412, 0.0046, 0.6275], ["Al", 0.2846, 0.5824, 0.7958], ["Hf", 0.5251, 0.198, 0.772], ["O", 0.4364, 0.2194, 0.9579], ["Hf", 0.874, 0.8984, 0.9098], ["O", 0.8404, 0.0512, 0.8753], ["O", 0.7252, 0.7355, 0.7457], ["O", 0.3591, 0.8908, 0.4837], ["Al", 0.9806, 0.9602, 0.7703], ["O", 0.2182, 0.0451, 0.555], ["O", 0.625, 0.9091, 0.673], ["O", 0.0749, 0.454, 0.5764]]}, "structure_after_r2scan": {"lattice_angstrom": [[11.336, 0.0, 0.0], [0.0, 11.336, 0.0], [0.0, 0.0, 31.229]], "sites_fractional": [["Ga", 0.0194, 0.0032, 0.4443], ["Ga", 0.2413, 0.238, 0.4534], ["Ga", 0.9908, 0.4943, 0.45], ["Ga", 0.271, 0.7585, 0.4599], ["Ga", 0.4749, 0.9668, 0.4478], ["Ga", 0.7835, 0.2615, 0.4574], ["Ga", 0.5451, 0.5138, 0.4565], ["Ga", 0.7237, 0.7432, 0.4596], ["As", 0.1314, 0.3787, 0.4088], ["As", 0.379, 0.1269, 0.4092], ["As", 0.1346, 0.8588, 0.4082], ["As", 0.382, 0.6171, 0.4147], ["As", 0.6433, 0.372, 0.4096], ["As", 0.8707, 0.117, 0.4085], ["As", 0.6188, 0.8617, 0.4054], ["As", 0.8704, 0.6339, 0.4116], ["Ga", 0.0001, 0.2492, 0.3641], ["Ga", 0.2516, 0.0012, 0.3636], ["Ga", 0.9979, 0.7459, 0.3632], ["Ga", 0.2547, 0.5042, 0.3642], ["Ga", 0.507, 0.2534, 0.3645], ["Ga", 0.7426, 0.9948, 0.3631], ["Ga", 0.4933, 0.7409, 0.3626], ["Ga", 0.7559, 0.5028, 0.3635], ["As", 0.125, 0.125, 0.3176], ["As", 0.375, 0.375, 0.3176], ["As", 0.125, 0.625, 0.3176], ["As", 0.375, 0.875, 0.3176], ["As", 0.625, 0.125, 0.3176], ["As", 0.875, 0.375, 0.3176], ["As", 0.625, 0.625, 0.3176], ["As", 0.875, 0.875, 0.3176], ["Ga", 0.0, 0.0, 0.2723], ["Ga", 0.25, 0.25, 0.2723], ["Ga", 0.0, 0.5, 0.2723], ["Ga", 0.25, 0.75, 0.2723], ["Ga", 0.5, 0.0, 0.2723], ["Ga", 0.75, 0.25, 0.2723], ["Ga", 0.5, 0.5, 0.2723], ["Ga", 0.75, 0.75, 0.2723], ["As", 0.125, 0.375, 0.2269], ["As", 0.375, 0.125, 0.2269], ["As", 0.125, 0.875, 0.2269], ["As", 0.375, 0.625, 0.2269], ["As", 0.625, 0.375, 0.2269], ["As", 0.875, 0.125, 0.2269], ["As", 0.625, 0.875, 0.2269], ["As", 0.875, 0.625, 0.2269], ["Ga", 0.0, 0.25, 0.1815], ["Ga", 0.25, 0.0, 0.1815], ["Ga", 0.0, 0.75, 0.1815], ["Ga", 0.25, 0.5, 0.1815], ["Ga", 0.5, 0.25, 0.1815], ["Ga", 0.75, 0.0, 0.1815], ["Ga", 0.5, 0.75, 0.1815], ["Ga", 0.75, 0.5, 0.1815], ["As", 0.125, 0.125, 0.1361], ["As", 0.375, 0.375, 0.1361], ["As", 0.125, 0.625, 0.1361], ["As", 0.375, 0.875, 0.1361], ["As", 0.625, 0.125, 0.1361], ["As", 0.875, 0.375, 0.1361], ["As", 0.625, 0.625, 0.1361], ["As", 0.875, 0.875, 0.1361], ["Ga", 0.9926, 0.0085, 0.0887], ["Ga", 0.241, 0.2601, 0.0912], ["Ga", 0.9956, 0.4993, 0.0873], ["Ga", 0.243, 0.7549, 0.0897], ["Ga", 0.5003, 0.999, 0.0943], ["Ga", 0.7547, 0.2524, 0.0889], ["Ga", 0.4972, 0.5033, 0.0896], ["Ga", 0.7505, 0.7481, 0.0904], ["As", 0.1232, 0.3777, 0.0385], ["As", 0.3651, 0.1204, 0.0541], ["As", 0.1149, 0.8793, 0.0431], ["As", 0.3702, 0.6339, 0.0427], ["As", 0.6211, 0.376, 0.0448], ["As", 0.89, 0.1459, 0.04], ["As", 0.6259, 0.8807, 0.0478], ["As", 0.863, 0.6233, 0.0406], ["Ga", 0.0523, 0.2394, 0.9753], ["Ga", 0.2546, 0.0016, 0.0027], ["Ga", 0.005, 0.7379, 0.9986], ["Ga", 0.2333, 0.5264, 0.9939], ["Ga", 0.5086, 0.2189, 0.0117], ["Ga", 0.7424, 0.0223, 0.0075], ["Ga", 0.4586, 0.8078, 0.0088], ["Ga", 0.7181, 0.5129, 0.9946], ["O", 0.9788, 0.7727, 0.9408], ["Al", 0.5091, 0.3167, 0.5364], ["Hf", 0.7632, 0.7475, 0.8182], ["Hf", 0.2851, 0.88, 0.5488], ["O", 0.541, 0.4978, 0.8814], ["O", 0.9928, 0.7608, 0.5586], ["O", 0.4674, 0.7526, 0.9052], ["Hf", 0.9013, 0.8956, 0.5421], ["Hf", 0.7862, 0.839, 0.7028], ["O", 0.8269, 0.9097, 0.8009], ["O", 0.119, 0.0758, 0.6559], ["O", 0.5585, 0.5546, 0.7211], ["O", 0.2376, 0.2352, 0.5143], ["O", 0.2188, 0.7256, 0.5176], ["Hf", 0.8111, 0.3296, 0.906], ["Hf", 0.7528, 0.1586, 0.7012], ["Al", 0.5313, 0.0263, 0.5356], ["O", 0.1836, 0.7722, 0.8881], ["O", 0.616, 0.113, 0.9851], ["Al", 0.116, 0.1161, 0.5162], ["O", 0.2025, 0.5218, 0.6942], ["O", 0.4421, 0.9353, 0.5708], ["Hf", 0.9882, 0.502, 0.8336], ["O", 0.9168, 0.1789, 0.6739], ["O", 0.1256, 0.1208, 0.4599], ["O", 0.1699, 0.3398, 0.9466], ["Hf", 0.208, 0.4261, 0.8892], ["O", 0.4987, 0.3999, 0.4926], ["Hf", 0.5096, 0.2646, 0.6645], ["Hf", 0.2204, 0.6895, 0.6507], ["O", 0.236, 0.7224, 0.7748], ["Hf", 0.0019, 0.1605, 0.611], ["O", 0.5839, 0.0062, 0.4864], ["Al", 0.6597, 0.4771, 0.6883], ["O", 0.1129, 0.2852, 0.7159], ["Hf", 0.1453, 0.4288, 0.6342], ["Al", 0.484, 0.942, 0.7135], ["O", 0.305, 0.2718, 0.8873], ["O", 0.8861, 0.0398, 0.5863], ["O", 0.6036, 0.8211, 0.8247], ["O", 0.8292, 0.2437, 0.8417], ["O", 0.7699, 0.2132, 0.5148], ["O", 0.9928, 0.4393, 0.6669], ["O", 0.7959, 0.8338, 0.501], ["Al", 0.2824, 0.2289, 0.942], ["O", 0.3911, 0.3631, 0.5706], ["O", 0.9345, 0.6624, 0.8082], ["Hf", 0.7683, 0.0717, 0.8171], ["O", 0.8192, 0.4919, 0.5524], ["O", 0.6441, 0.0229, 0.5746], ["O", 0.2477, 0.5595, 0.5961], ["Hf", 0.9433, 0.376, 0.538], ["O", 0.9055, 0.3656, 0.4733], ["Hf", 0.0526, 0.4433, 0.7298], ["Hf", 0.0528, 0.7188, 0.7626], ["O", 0.4379, 0.662, 0.7963], ["Al", 0.3235, 0.1515, 0.8517], ["O", 0.0152, 0.9822, 0.5061], ["O", 0.1248, 0.6363, 0.9738], ["Hf", 0.766, 0.3613, 0.8011], ["O", 0.12, 0.5347, 0.7854], ["O", 0.0307, 0.9711, 0.8877], ["Al", 0.3668, 0.8155, 0.7785], ["O", 0.3738, 0.1957, 0.8026], ["O", 0.1628, 0.2616, 0.6105], ["O", 0.2377, 0.7997, 0.6018], ["Al", 0.9253, 0.6029, 0.6627], ["O", 0.5905, 0.5926, 0.9722], ["O", 0.63, 0.3201, 0.5742], ["O", 0.7993, 0.4342, 0.9536], ["O", 0.6529, 0.149, 0.6435], ["O", 0.7425, 0.2058, 0.7661], ["O", 0.5833, 0.3544, 0.801], ["Hf", 0.4753, 0.593, 0.9267], ["O", 0.3527, 0.4732, 0.7684], ["O", 0.0834, 0.0309, 0.7346], ["O", 0.8522, 0.7432, 0.6581], ["O", 0.0397, 0.529, 0.5059], ["O", 0.1876, 0.122, 0.9667], ["O", 0.3428, 0.3837, 0.6509], ["Hf", 0.3052, 0.2061, 0.5743], ["O", 0.0617, 0.6274, 0.6299], ["O", 0.4184, 0.0638, 0.8844], ["O", 0.8167, 0.0111, 0.7244], ["O", 0.7726, 0.5272, 0.6534], ["Al", 0.5739, 0.6791, 0.7593], ["O", 0.8698, 0.2829, 0.5974], ["O", 0.9163, 0.4166, 0.7742], ["O", 0.6602, 0.2488, 0.9049], ["Hf", 0.4181, 0.5118, 0.6074], ["O", 0.387, 0.6206, 0.6599], ["O", 0.3894, 0.9492, 0.6658], ["O", 0.9557, 0.0939, 0.8026], ["O", 0.8199, 0.9407, 0.9673], ["Hf", 0.7437, 0.174, 0.5743], ["O", 0.5928, 0.0801, 0.8136], ["Hf", 0.221, 0.9635, 0.697], ["Hf", 0.3837, 0.48, 0.7072], ["Al", 0.096, 0.6864, 0.9201], ["Al", 0.0524, 0.1514, 0.7018], ["O", 0.18, 0.0925, 0.851], ["Hf", 0.499, 0.5039, 0.8216], ["Hf", 0.5582, 0.1212, 0.923], ["O", 0.5439, 0.0985, 0.717], ["O", 0.4638, 0.1664, 0.5387], ["Hf", 0.5012, 0.8893, 0.8684], ["O", 0.0204, 0.2057, 0.546], ["O", 0.171, 0.8009, 0.6962], ["O", 0.3717, 0.9105, 0.9787], ["O", 0.6212, 0.9677, 0.9059], ["O", 0.4481, 0.3114, 0.7201], ["O", 0.5619, 0.5729, 0.5792], ["O", 0.0743, 0.5584, 0.8876], ["Hf", 0.6987, 0.4795, 0.5944], ["O", 0.3375, 0.9535, 0.7449], ["O", 0.9805, 0.6092, 0.7173], ["Hf", 0.1706, 0.9068, 0.8509], ["O", 0.3467, 0.8875, 0.8294], ["O", 0.3143, 0.5182, 0.94], ["O", 0.0754, 0.3483, 0.8535], ["O", 0.4919, 0.807, 0.7417], ["O", 0.072, 0.8727, 0.8006], ["O", 0.6263, 0.6328, 0.4803], ["O", 0.9468, 0.8353, 0.7344], ["O", 0.4226, 0.151, 0.6249], ["Hf", 0.1006, 0.6248, 0.5562], ["Hf", 0.0022, 0.1391, 0.8626], ["O", 0.6535, 0.586, 0.8027], ["O", 0.9552, 0.2286, 0.9241], ["O", 0.5564, 0.435, 0.6464], ["O", 0.3122, 0.5181, 0.8475], ["O", 0.6809, 0.3273, 0.6998], ["O", 0.8273, 0.4555, 0.8558], ["O", 0.7997, 0.7693, 0.8783], ["Hf", 0.5326, 0.001, 0.6281], ["Al", 0.2747, 0.5823, 0.7966], ["Hf", 0.5202, 0.1993, 0.774], ["O", 0.4286, 0.2245, 0.9587], ["Hf", 0.8694, 0.9003, 0.9107], ["O", 0.8337, 0.052, 0.8761], ["O", 0.7169, 0.7377, 0.7466], ["O", 0.3553, 0.8882, 0.4843], ["Al", 0.9663, 0.9632, 0.7691], ["O", 0.2101, 0.0406, 0.5558], ["O", 0.6195, 0.9111, 0.6746], ["O", 0.0576, 0.4515, 0.5785]]}, "definitions": "The barrier for holes is the channel's valence edge less the insulator's, and that for electrons is the insulator's conduction edge less the channel's. By our own rule, the glass's valence edge passes over one filled level for every 20 anions, which in oxides usually puts it 0.2 to 0.7 eV under the highest, and with nitrogen can put it further. Its conduction edge passes over up to as many empty levels that are spread over fewer than ten atoms.", "run_times": ["r²SCAN and HSE06 on the channel's crystal in our DFT code (8 atoms): 46 s on 16 vCPUs (Intel Xeon).", "melt, quench and vibrations of the glass with PET-MAD, 6 runs (114 atoms): 2,317 to 2,909 s each on 4 vCPUs (AMD EPYC).", "r²SCAN relaxation of the glass in our DFT code, 6 runs (114 atoms): 196 to 564 s each on 16 vCPUs (AMD EPYC, Intel Xeon).", "levels of the glass in our DFT code, once with HSE06 and twice with dielectric-dependent PBE0, 6 runs (114 atoms): 466 to 752 s each on 16 vCPUs (AMD EPYC).", "melt and quench of the insulator on the channel with PET-MAD, 10 runs (234 atoms): 671 to 1,952 s each on 16 vCPUs (AMD EPYC, Intel Xeon).", "r²SCAN relaxation of the stack in our DFT code, 10 runs (234 atoms): 262 to 529 s each on 16 vCPUs (AMD EPYC, Intel Xeon)."]}